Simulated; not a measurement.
{"formula": "CdAl2SeS3", "space_group": "P1", "property": "orbital make-up of the electronic states", "method": {"name": "r²SCAN, with Löwdin's projections of the states", "program": "our DFT code", "known_error": "In our tests on 61 crystals, our DFT code and VASP agreed within 0.05 eV on a centre and 1 point on a share nine times in ten, but another choice of orbitals often changes a share by 10 to 60% of itself, and typically moves a centre by 0.1 eV, or by 0.3 for an early metal's d and 0.7 for a metal's p."}, "notes": ["Our DFT code projects the states on free atoms' orbitals, made orthogonal by Löwdin's method, and our own script averages over energy, so counts and shares are approximate.", "A shell's centre is the mean energy of the middle 80% of its filled states, over all its element's atoms, and its marks are the means around their 10% and 90% points. Its count includes its share of the bonds, so a formally empty shell has one too.", "In our tests against measurement (in arXiv:1505.05245 and arXiv:2007.11150), r²SCAN put the d states of Zn and Cd 1.6 to 3.2 eV too high.", "Energies are from the valence-band top, and states are counted down to −17 eV. A shell may have gaps between its marks, so its centre is a mean and needn't be a level. Weight in a distant band can pull a mark far out, and the centre too.", "The shares of the highest filled and the lowest empty state are means over any states that are degenerate with them. Those within 0.3 eV can differ, since a flatter band nearby can outweigh that state.", "These states are calculated without spin–orbit coupling, which would split Se 4p.", "The remaining notes are on the crystal's structure and ground state.", "The gap in r²SCAN is typically 20 to 30% too narrow, by our tests."], "caution": "Some of these results are doubtful; see the notes after them.", "values": {"filled_shells": {"Cd 4d": {"electrons_per_atom": 10.0, "centre_eV": -7.45, "lower_mark_eV": -7.6, "upper_mark_eV": -7.2}, "Al 3p": {"electrons_per_atom": 1.6, "centre_eV": null, "lower_mark_eV": null, "upper_mark_eV": -1.4}, "Se 4p": {"electrons_per_atom": 4.8, "centre_eV": -1.56, "lower_mark_eV": -4.2, "upper_mark_eV": -0.2}, "S 3p": {"electrons_per_atom": 4.9, "centre_eV": -2.03, "lower_mark_eV": -4.6, "upper_mark_eV": -0.4}}, "shares_within_0.3_eV_of_the_valence_band_top_percent": {"S 3p": 53, "Se 4p": 40, "Al 3p": 2, "Cd 4d": 1, "the rest": 4}, "shares_within_0.3_eV_of_the_conduction_band_bottom_percent": {"S 3p": 10, "Se 4p": 4, "Al 3p": 3, "the rest": 83}, "shares_of_the_highest_filled_state_percent": {"Se 4p": 57, "S 3p": 36, "Al 3p": 1, "Cd 4d": 1, "the rest": 4}, "shares_of_the_lowest_empty_state_percent": {"S 3p": 8, "Se 4p": 4, "the rest": 87}}, "structure": {"cell": {"a": 5.623, "b": 5.688, "c": 6.467, "alpha": 115, "beta": 115.12, "gamma": 90.73}, "sites": [["Cd", "1a", 0, 0, 0], ["Al", "1a", 0.5072, 0.4924, 1.0004], ["Al", "1a", 0.7615, 0.2574, 0.5093], ["Se", "1a", 0.4109, 0.8642, 0.285], ["S", "1a", 0.1349, 0.1506, 0.7373], ["S", "1a", 0.6126, 0.5847, 0.7377], ["S", "1a", 0.8573, 0.3916, 0.2651]], "relaxed_in": "r²SCAN", "starting_structure": "a calculated one from the Open Quantum Materials Database"}, "ground_state": {"method": "r²SCAN", "program": "our DFT code", "energy_above_hull_meV_per_atom": 3, "magnetic_order": "none"}, "notes_on_the_results": {"notes": ["Part of Al 3p lies far down, among the s bands, which pull its lower mark down to −12.2 eV, and can pull its centre too, which comes out at −5.83 eV, so neither is given as a value.", "The rest of the states lies in shells that aren't named, such as most elements' outer s, or in no orbital, as between the atoms. At the conduction-band bottom it is so large that the named shells are a poor description. Most metals' empty p shells aren't projected on, so their neighbours' counts and shares take in part of that weight."]}, "run_times": {"this_property": ["Our DFT code, r²SCAN single point with density of states (7 atoms, 5×5×5 k-mesh, 11×11×11 k-mesh for the density of states): 68 s on 16 vCPUs (Intel Xeon)."]}}